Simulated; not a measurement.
{"formula": "ZrTiSn", "space_group": "I4/mmm", "property": "electric field gradients and quadrupole couplings", "method": {"name": "r²SCAN", "program": "dft", "known_error": "In our tests on 74 crystals, none a known magnet or with a U, 83 quadrupole couplings lay typically 10% from the measured ones, but small ones can be far off, and in four salts with nearly degenerate d orbitals Fe's Mössbauer splittings were mostly 1.6 to 3 times too large."}, "notes": ["The gradients are for atoms at rest. Vzz is the tensor's principal value of largest size. A coupling is the size of eQVzz/h, for the isotope's tabulated quadrupole moment Q (Stone, IAEA, INDC(NDS)-0833, 2021).", "Spin–orbit coupling is left out, which can move the gradients at and beside Sn. In our tests it moved some heavy elements' by next to nothing, and Bi's in Bi₂Se₃ by over half.", "The gradients are those of the magnetic state, whose order, uneven filling of the orbitals or slight distortion can give a site a gradient or an asymmetry that the structure's symmetry forbids. Where it makes a site's atoms differ, the largest is given. An NQR line leaves out the hyperfine field of that order, which would split it.", "The remaining notes are on the crystal's structure and ground state.", "r²SCAN can give a metal moments that are too large, or that the real one lacks, and can choose the wrong order."], "caution": "Some of these results are doubtful; see the notes after them.", "structure": {"cell": {"a": 4.036, "c": 15.553}, "sites": [["Zr", "4e", 0, 0, 0.1774], ["Ti", "4c", 0, 0.5, 0], ["Sn", "4e", 0, 0, 0.3679]], "relaxed_in": "r²SCAN", "starting_structure": "a calculated one from the Alexandria database"}, "values": {"sites": {"Zr": {"Vzz_1e21_V_per_m2": -4.86, "asymmetry": 0.0, "isotope": "91Zr", "quadrupole_coupling_size_MHz": 20.7, "highest_NQR_line_MHz": 6.21}, "Ti": {"Vzz_1e21_V_per_m2": 0.96, "asymmetry": 0.36, "Vzz_axis": "at right angles to c", "isotope": "49Ti", "quadrupole_coupling_size_MHz": 5.72, "highest_NQR_line_MHz": 1.21}, "Sn": {"Vzz_1e21_V_per_m2": -1.4, "asymmetry": 0.0}}}, "ground_state": {"method": "r²SCAN", "program": "dft", "energy_above_hull_meV_per_atom": 6, "magnetic_order": "antiferromagnetic"}, "notes_on_the_results": {"notes": ["At Zr and Sn, a coarser mesh of k-points may change the gradient by up to a quarter, or by 0.04 × 10²¹ V/m² where it is small.", "The remaining notes are on the crystal's structure and ground state.", "Another structure of this formula, one from Alexandria in space group P4/nmm, lies 5 meV per atom below the crystal."]}, "run_times": {"this_property": ["r²SCAN single point with electric field gradients, 2 runs (12 atoms, spin-polarised): 13 s (392 k-points) and 31 s (726 k-points) on 16 vCPUs."]}}